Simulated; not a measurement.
{"formula": "La2Pt3CuAs4", "space_group": "P-4m2", "property": "optical response and colour of a metal", "method": {"name": "r²SCAN", "program": "dft", "known_error": "In our tests on 21 metals, its reflectance near 633 nm missed the measured one by 4 percentage points in the median, but by 19 to 28 in copper, TiN and AuAl₂, and in an earlier test by 38 in VN."}, "notes": ["The spectrum is that of independent particles, without local fields or spin–orbit coupling. The free electrons' damping isn't calculated, but taken as 0.1 eV. The transitions between bands are smeared by 0.1 eV, and their lifetimes, which would smooth peaks and dips, are left out.", "A reflectance is a flat surface's at normal incidence, and the colour is that of its mirror reflection in daylight. They and ε are means over polarisations. The film is free-standing and has that mean ε, and the sunlight is AM1.5G. The sphere is far smaller than the wavelength, and a value for a range is a mean over photon energy. The dip is the lowest clear local minimum from 390 to 750 nm, and its place is only rough.", "r²SCAN misplaces the f levels of La, so the transitions from or to them are unreliable.", "The lowest plasmon is taken as the first energy at which ε₁ rises through zero with an ε₂ under 2, or under 5 if that zero is sharp. The strongest peak of energy loss can lie far higher. Over 8 eV ε₁ often grazes zero, so the plasmon can be many eV wide, and another zero could have counted. Its energy hasn't been tested against measurement."], "structure": {"cell": {"a": 4.468, "c": 9.794}, "sites": [["La", "2g", 0, 0.5, 0.2483], ["Pt", "1a", 0, 0, 0], ["Pt", "2g", 0, 0.5, 0.6169], ["Cu", "1b", 0.5, 0.5, 0], ["As", "1c", 0.5, 0.5, 0.5], ["As", "1d", 0, 0, 0.5], ["As", "2g", 0, 0.5, 0.8724]], "relaxed_in": "r²SCAN", "starting_structure": "a calculated one from the Alexandria database"}, "values": {"unscreened_plasma_energy_of_free_electrons_eV": 3.52, "least_unscreened_plasma_energy_over_polarisations_eV": 2.36, "polarisation_of_plasmon_and_onset": "across c", "lowest_plasmon_eV": 14.83, "interband_onset_eV": null, "reflectance_percent": {"450 nm": 48, "550 nm": 46, "633 nm": 41, "650 nm": 41}, "permittivity_at_633_nm": {"ε1": 5.7, "ε2": 13}, "dip_in_reflectance": {"wavelength_nm": 650, "reflectance_percent": 41}, "interband_ε2": {"0.5 eV": 49, "0.75 eV": 42, "1 eV": 31, "1.25 eV": 19, "1.5 eV": 16, "2 eV": 13, "3 eV": 13, "5 eV": 8.5}, "colour_CIELAB": {"L*": 73, "a*": -4, "b*": -3, "C*": 4}, "sunlight_absorbed_by_an_opaque_piece_percent": 47, "daylight_through_a_10_nm_film_percent": 28, "width_of_hyperbolic_range_eV": 0.0, "absorption_of_a_small_sphere_in_water_um2_per_um3": {"400 to 700 nm": 15, "700 to 1350 nm": 7.6}, "mean_interband_ε2_from_800_to_2500_nm": 30}, "ground_state": {"method": "r²SCAN", "program": "dft", "energy_above_hull_meV_per_atom": 85, "magnetic_order": "none"}, "notes_on_the_results": {"notes": ["The free electrons' plasma energy is 3.52 eV (4.0 across c and 2.4 along c). The plasmon is given for light polarised across c, where the crystal conducts best. That polarisation's ε₁ first rises through zero at 1.66 eV, but with an ε₂ of 14 that is too damped to count as a plasmon. The lowest zero that is sharp, or has little loss, is the plasmon at 14.83 eV.", "Up to 8 eV, the mean ε₂ of the transitions between bands has a local peak of 17 at 2.4 eV. For light polarised across c, the ε₂ of the transitions between bands is already over 1 at 0.3 eV, the lowest energy that is looked at, so no onset is given. A clear window, in which it stays under 1 just above the plasmon, is looked for only where the plasmon lies under 5 eV.", "Between 0.5 and 5 eV, a small sphere of it in water absorbs with its most prominent peak at 1.73 eV, where its cross-section for each volume is 12 μm² per μm³ and ε is 1.3 + 13i for the polarisation that absorbs most. By 5 eV that cross-section has risen further, to 47. The sphere's plasmon needs ε₁ near −3.5 and a small ε₂.", "From 0.33 eV to 0.98 eV, ε₁ is negative for one polarisation and positive for another, and that is the widest of several such stretches. But to count as hyperbolic it has to be larger in size than ε₂ in both, and no such range is 0.05 eV wide. Within that stretch it comes nearest at 0.81 eV, where ε is −21 + 46i across c and 18 + 40i along c."]}, "run_times": {"this_property": ["r²SCAN single point with independent-particle optics (10 atoms, 294 k-points, 147-point k-mesh for the optics, 174 bands, k·p interpolation between the k-points): 2.3 min on 4 vCPUs (Intel Xeon)."]}}